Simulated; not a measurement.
{"step": "cyclo[CCHCH(O)CHCHCH]* + O* → cyclo[CCCH(O)CHCHCH]* + OH*", "face": "Mo(110)", "about": "Part of a network of reactions for the thermal atomic layer deposition of Mo on itself. The slab was cut from the crystal at rev-vdW-DF2's lattice (a = 3.149 Å), and is 6.7 Å thick, with its lowest 50% of atoms held. In rev-vdW-DF2's tests of this slab with Cl, CO and an adatom, a finer k-mesh than the energies' moved an energy of adsorption by up to 0.03 eV (1.5%), a wider cell (where the site was the same) by 0.02 eV (0.8%), and more held layers by 0.02 eV (0.9%), where the percentages are of those energies' mean size. ", "method": "Plane-wave PAW DFT in our DFT code. rev-vdW-DF2 made the structures and vibrations, from starts that learned potentials proposed, and r²SCAN+rVV10, optB88-vdW and RPBE are single points on those structures. optB88-vdW is close kin to rev-vdW-DF2, so their agreement shows little, and RPBE has no dispersion, so it binds large fragments too weakly. A star marks what is adsorbed. Each fragment is alone in its cell on a clean face, where a film that grows is crowded and rough. Energies are electronic, with no zero-point energy unless they say so. The slab is Mo64, with its lowest 32 atoms held, in a cell of 1.12 nm² by 22.5 Å, with a dipole correction. Its k-mesh is 2×2 shifted for structures and 3×3 for energies, which are extrapolated from a Gaussian smearing of 0.2 eV. Each energy had a search for lower electronic states. rev-vdW-DF2's also tested for a magnet, and the other methods have spin only where it found one. Wavenumbers are with the slab held still, so by the reduced mass the stretch of a bond to one of its atoms is too low, by up to about half where that atom is much the lighter. Reactants and products are each at their lowest found, and apart, from runs that aren't among those timed here. Atoms count as bonded within 1.22 times the sum of their covalent radii plus 0.1 Å, and hollows of different stacking aren't told apart.", "search": "The learned potential PET-MAD began 18 scans and 40 guesses with the bonds half made, and refined the lowest, which it also tried at 24 other places. Another learned potential climbed from 32 copies of the lowest tops. DFT tried 4 of the lowest paths, and a lower one may exist. Moves between sites and conformers are taken to be faster than the step. One calculator jumped between all these structures, which is the likely cause of any warning on its trajectory's energy.", "known_errors": ["Against 15 barriers of small molecules on Ru, Rh, Ir and NiAl, derived from measurements (three are those of functionals that match molecular beams, one of them RPBE), the mean absolute error was 0.41 eV (46% of the mean size) in rev-vdW-DF2, 0.50 (55%) in r²SCAN+rVV10, 0.35 (39%) in optB88-vdW and 0.16 (18%) in RPBE. On average rev-vdW-DF2 put the 7 from the gas 0.56 eV (77%) too low, the 5 splittings on the surface 0.29 eV (31%) too low and the 3 recombinations 0.28 eV (22%) too high. In rev-vdW-DF2, 29 differences between them of over 0.2 eV (0.87 on average) were 58% off, and 86% had the right sign. So rev-vdW-DF2 missed our pass mark (0.2 eV and 25%, with differences under 50% off and 85% right in sign). RPBE met it. Trends between faces are barely tested. No measured case had a halogen, a precursor or a large ligand, or was on Mo or a silicide.", "A random 162 steps were searched again on PET-MAD alone, about three times as hard and from another seed. In rev-vdW-DF2 its top was over 0.1 eV lower (about 14% of a typical barrier) in 24, and that much higher in 11. Only 10 of the lower ones were converged saddles that lead to the products, and those were at most 0.5 eV lower.", "As a test of the program alone, VASP made r²SCAN+rVV10 single points on the same structures for 1099 steps of smaller fragments without spin. Its barriers differed from our DFT code's by a mean 0.004 eV (0.6% of their mean size), and by at most 0.03."], "outcome": "The top is a saddle that was converged on DFT's forces, with a negative curvature along its mode. DFT relaxations from its two sides gave the structures before and after it. Those could stop at 0.05 eV/Å, so either may be a shelf and no true minimum.", "top_above_the_reactants_eV": {"rev-vdW-DF2": 1.92, "r²SCAN+rVV10": 1.99, "optB88-vdW": 2.01, "RPBE": 1.96, "range": "0.09 eV, 5% of their mean size (0.09 eV without RPBE)"}, "reaction_energy_eV": {"rev-vdW-DF2": 1.03, "r²SCAN+rVV10": 0.99, "optB88-vdW": 1.07, "RPBE": 1.07, "range": "0.08 eV, 8% of their mean size (0.08 eV without RPBE)", "signs": "agree"}, "rates": {"about": "By transition-state theory, at kT/h over the highest in free energy of the top and the two sides, with no tunnelling, diffusion or count of equivalent paths. Where two fragments meet, a constant is per site, and is to be multiplied by both coverages. The adsorbate's atoms vibrate harmonically on a rigid slab, with imaginary modes and those under 50 cm⁻¹ raised to that, which understates the entropy of what is loosely bound.", "°C": [200, 300, 400], "forward": {"rev-vdW-DF2_zero_point_change_to_the_top_eV": -0.14, "rev-vdW-DF2_prefactor_over_the_top_at_300_°C_per_s": "7.3e+12", "log10_rate_constant_per_s": {"rev-vdW-DF2": [-6.2, -2.8, -0.5], "r²SCAN+rVV10": [-6.9, -3.4, -1.0], "optB88-vdW": [-7.1, -3.6, -1.1], "RPBE": [-6.6, -3.2, -0.8], "range": [0.9, 0.8, 0.6], "range_without_RPBE": [0.9, 0.8, 0.6]}}, "backward": {"rev-vdW-DF2_zero_point_change_to_the_top_eV": -0.15, "rev-vdW-DF2_prefactor_over_the_top_at_300_°C_per_s": "3.7e+12", "log10_rate_constant_per_s": {"rev-vdW-DF2": [4.7, 6.1, 7.0], "r²SCAN+rVV10": [3.6, 5.1, 6.2], "optB88-vdW": [4.2, 5.6, 6.7], "RPBE": [4.6, 6.0, 7.0], "range": [1.1, 1.0, 0.8], "range_without_RPBE": [1.1, 1.0, 0.8]}}}, "in_rev-vdW-DF2": {"apart": {"cyclo[CCHCH(O)CHCHCH]*": "O to 2 Mo; C to 1 Mo (×2); C to 3 Mo; C to 2 Mo (×2)", "O*": "O to 3 Mo", "OH*": "O to 3 Mo", "cyclo[CCCH(O)CHCHCH]*": "O to 2 Mo; C to 1 Mo (×3); C to 3 Mo (×2); C to 2 Mo"}, "along_the_path": {"before": {"eV_against_the_top_on_the_structures_mesh": -1.15, "parting_C4–H5_Å": 1.1, "forming_H5–O13_Å": 2.12, "bonded": "O to 1 Mo; C to 2 Mo (×5); O to 3 Mo"}, "top": {"eV_against_the_top_on_the_structures_mesh": 0.0, "parting_C4–H5_Å": 1.58, "forming_H5–O13_Å": 1.17, "bonded": "O to 1 Mo; C to 2 Mo (×4); H to 1 Mo; C to 1 Mo; O to 3 Mo"}, "after": {"eV_against_the_top_on_the_structures_mesh": -0.29, "parting_C4–H5_Å": 2.74, "forming_H5–O13_Å": 0.97, "bonded": "O to 1 Mo; C to 2 Mo (×4); C to 1 Mo; O to 3 Mo"}}, "at_the_top": {"bonds_to_the_slab_Å": {"O1–Mo(s)": [1.94], "C4–Mo(s)": [2.24, 2.3], "H5–Mo(s)": [2.06], "C6–Mo(s)": [2.19, 2.24], "C7–Mo(s)": [2.35], "C9–Mo(s)": [2.29, 2.65], "C11–Mo(s)": [2.29, 2.49], "O13–Mo(s)": [2.12, 2.17, 2.19]}, "own_bonds_Å": {"O1–C2": 1.42, "C2–C4": 1.54, "C4–C6": 1.43, "C6–C7": 1.45, "C7–C9": 1.44, "C2–C11": 1.53, "C9–C11": 1.45, "H5–O13": 1.17}, "bader_charge_e": -2.61, "bader_charges_e": {"O1": -1.03, "C2": 0.54, "C4": -0.48, "C6": -0.4, "C7": -0.17, "C9": -0.21, "C11": -0.27, "O13": -1.13}, "work_function_eV": {"clean": 4.84, "with_it": 4.43}, "d_band_centre_of_the_bonded_atoms_when_clean_eV": -0.21, "largest_move_of_a_slab_atom_Å": 0.22, "wavenumbers_cm-1": "1189i 152 169 192 286 302 337 356 395 449 451 465 484 506 557 613 655 795 821 858 912 923 944 955 999 1014 1027 1093 1185 1207 1238 1256 1298 1334 1481 2697 2799 2867 2876", "structure_Å": "O1 0.00 0.00 2.10; C2 -0.71 -1.13 2.56; H3 -0.63 -1.18 3.67; C4 -0.20 -2.40 1.84; H5 1.32 -2.82 1.91; C6 -0.97 -3.61 1.82; C7 -2.38 -3.51 2.12; H8 -3.00 -4.41 2.30; C9 -2.99 -2.21 2.14; H10 -4.09 -2.11 2.30; C11 -2.15 -1.04 2.05; H12 -2.67 -0.06 2.22; O13 2.29 -3.24 1.42; Mo(s) 0.16 0.31 0.19; Mo(s) 1.00 -2.25 -0.04; Mo(s) -1.79 -2.32 0.19; Mo(s) -0.69 -4.93 0.10; Mo(s) -4.57 -2.23 0.02; Mo(s) -2.66 0.29 0.01; Mo(s) 1.99 -4.87 0.09; Mo(s) 3.73 -2.29 0.10"}}, "run_times": ["a search for a fragment's poses with the learned potential PET-MAD (76 atoms): 705 s on 16 vCPUs (AMD EPYC).", "a search for a step's saddles with the learned potential PET-MAD (77 atoms): 354 s on 16 vCPUs (AMD EPYC).", "rev-vdW-DF2 search for a saddle and its ends in our DFT code, with the learned potential PET-MAD choosing the steps, 2 runs (77 atoms): 538 to 2,398 s each on 16 vCPUs (AMD EPYC).", "rev-vdW-DF2 relaxation of a slab in our DFT code (64 atoms): 29 s on 16 vCPUs (AMD EPYC).", "rev-vdW-DF2 single point on a slab in our DFT code, with a search for lower electronic states, 3 runs (64 to 77 atoms): 19 to 369 s each on 16 vCPUs (AMD EPYC).", "r²SCAN+rVV10 single point on a slab in our DFT code, with a search for lower electronic states, 2 runs (64 to 77 atoms): 123 to 187 s each on 16 vCPUs (AMD EPYC).", "optB88-vdW single point on a slab in our DFT code, with a search for lower electronic states, 2 runs (64 to 77 atoms): 37 to 77 s each on 16 vCPUs (AMD EPYC).", "RPBE single point on a slab in our DFT code, with a search for lower electronic states, 2 runs (64 to 77 atoms): 32 to 63 s each on 16 vCPUs (AMD EPYC).", "searches for saddles and their ends with a learned potential, and not DFT (77 atoms): 15 s on one shared H100.", "rev-vdW-DF2 force constants of an adsorbate by finite differences in our DFT code, 3 runs (77 atoms): 524 to 642 s each on 16 vCPUs (AMD EPYC)."]}